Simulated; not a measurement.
{"formula": "Ge3SiTe4", "space_group": "Pmn2_1", "property": "orbital make-up of the electronic states", "method": {"name": "r²SCAN+rVV10, with Löwdin's projections of the states", "program": "our DFT code", "known_error": "In our tests on 61 crystals, our DFT code and VASP agreed within 0.05 eV on a centre and 1 point on a share nine times in ten, but another choice of orbitals often changes a share by 10 to 60% of itself, and typically moves a centre by 0.1 eV, or by 0.3 for an early metal's d and 0.7 for a metal's p."}, "notes": ["Our DFT code projects the states on free atoms' orbitals, made orthogonal by Löwdin's method, and our own script averages over energy, so counts and shares are approximate.", "A shell's centre is the mean energy of the middle 80% of its filled states, over all its element's atoms, and its marks are the means around their 10% and 90% points. Its count includes its share of the bonds, so a formally empty shell has one too.", "Energies are from the valence-band top, and states are counted down to −17 eV. A shell may have gaps between its marks, so its centre is a mean and needn't be a level. Weight in a distant band can pull a mark far out, and the centre too.", "The shares of the highest filled and the lowest empty state are means over any states that are degenerate with them. Those within 0.3 eV can differ, since a flatter band nearby can outweigh that state.", "The rest of the states lies in shells that aren't named, such as most elements' outer s, or in no orbital, as between the atoms.", "These states are calculated without spin–orbit coupling, which would split Te 5p, and could mix or swap the make-up of the band edges.", "The remaining notes are on the crystal's structure and ground state.", "The ground state's two gaps alone don't show whether spin–orbit coupling has inverted the bands."], "caution": "The crystal's structure or ground state is in some doubt; see the notes after the results.", "values": {"filled_shells": {"Ge 4s": {"electrons_per_atom": 1.9, "centre_eV": -7.73, "lower_mark_eV": -11.5, "upper_mark_eV": -1.7}, "Ge 4p": {"electrons_per_atom": 2.2, "centre_eV": null, "lower_mark_eV": null, "upper_mark_eV": -1.4}, "Si 3p": {"electrons_per_atom": 2.3, "centre_eV": null, "lower_mark_eV": null, "upper_mark_eV": -1.3}, "Te 5s": {"electrons_per_atom": 1.8, "centre_eV": -11.77, "lower_mark_eV": -13.2, "upper_mark_eV": -6.7}, "Te 5p": {"electrons_per_atom": 4.1, "centre_eV": -3.51, "lower_mark_eV": -7.6, "upper_mark_eV": -1.2}}, "shares_within_0.3_eV_of_the_valence_band_top_percent": {"Te 5p": 51, "Ge 4p": 13, "Ge 4s": 13, "Si 3p": 6, "Te 5s": 2, "the rest": 15}, "shares_within_0.3_eV_of_the_conduction_band_bottom_percent": {"Ge 4p": 63, "Si 3p": 21, "Te 5p": 7, "Te 5s": 4, "Ge 4s": 1, "the rest": 4}, "shares_of_the_highest_filled_state_percent": {"Te 5p": 64, "Ge 4s": 19, "Si 3p": 2, "Ge 4p": 2, "the rest": 13}, "shares_of_the_lowest_empty_state_percent": {"Ge 4p": 69, "Si 3p": 19, "Te 5p": 6, "Ge 4s": 1, "Te 5s": 1, "the rest": 4}}, "structure": {"cell": {"a": 11.828, "b": 5.929, "c": 5.978}, "sites": [["Ge", "2a", 0, 0.233, 0], ["Ge", "4b", 0.25, 0.2628, 0.4998], ["Si", "2a", 0, 0.7764, 0.4968], ["Te", "2a", 0, 0.244, 0.5379], ["Te", "2a", 0, 0.7507, 0.0476], ["Te", "4b", 0.2465, 0.7504, 0.5385]], "relaxed_in": "r²SCAN+rVV10", "starting_structure": "a calculated one from the Alexandria database"}, "ground_state": {"method": "r²SCAN+rVV10", "program": "our DFT code", "energy_above_hull_meV_per_atom": 110, "magnetic_order": "none"}, "notes_on_the_results": {"notes": ["Part of Ge 4p lies far down, among the s bands, which pull its lower mark down to −10.9 eV, and can pull its centre too, which comes out at −4.14 eV, so neither is given as a value.", "Part of Si 3p lies far down, among the s bands, which pull its lower mark down to −10.8 eV, and can pull its centre too, which comes out at −4.10 eV, so neither is given as a value.", "The remaining notes are on the crystal's structure and ground state.", "In r²SCAN+rVV10, a gap as narrow as this crystal's is often half the real one, or less."]}, "run_times": {"this_property": ["Our DFT code, r²SCAN+rVV10 single point with density of states (16 atoms, 75 k-points, 500-point k-mesh for the density of states): 86 s on 16 vCPUs (AMD EPYC)."]}}